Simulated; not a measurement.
{"formula": "Ca2CrF6", "space_group": "P2_1/c", "property": "effective masses", "method": {"name": "r²SCAN+U without spin–orbit coupling or phonons, as the bare bands' conductivity masses, averaged over each edge's carriers at 300 K", "program": "The DFT code and BoltzTraP2 26.3.1"}, "notes": ["A carrier's mass is the harmonic mean over directions.", "The distance to the next band is the least at one k-point, among the states within 0.1 eV of the edge.", "A density-of-states mass is that of one band with both spins which would hold as many carriers.", "The moments are held in their order, which a real crystal may have lost at 300 K. Another order, even of nearly the same energy, can halve or double a heavy mass.", "Values are capped at 50 mₑ. A heavier mass is only rough, and the interpolation's noise can make it far too light.", "These masses can depend strongly on the U, and with the same U two codes differed by a quarter in one of our tests. Real carriers in such a crystal may hop as small polarons, which are left out.", "Coordinates of k are in the reciprocal axes of the conventional cell.", "The remaining notes are on the crystal's structure and ground state.", "In our tests on five chlorides and bromides, the gap in r²SCAN with a U was up to 1.5 eV too narrow. We have tested no fluoride, whose gap may be several eV too narrow.", "r²SCAN+U can choose the wrong magnetic order, or give one to a crystal that really has none."], "caution": "Some of these results are doubtful; see the notes after them.", "values": {"electron_mass_mₑ": "over 50", "electron_masses_by_direction_mₑ": {"at 4° from a": 28, "at 4° from the normal to the ab plane": "over 50", "along b": "over 50"}, "electron_density_of_states_mass_mₑ": 17, "effective_density_of_conduction_states_at_300_K_per_cm3": 1.7e+21, "conduction_bottom_at": "near k = (0.5, 0.3, 0)", "distance_to_the_next_conduction_band_of_its_spin_eV": 0.0, "distance_to_the_conduction_bottom_of_the_other_spin_eV": 0.34, "hole_mass_mₑ": "over 50", "hole_masses_by_direction_mₑ": {"at 27° from the normal to the bc plane": "over 50", "along b": "over 50", "at 6° from [10−1]": "over 50"}, "hole_density_of_states_mass_mₑ": 22, "effective_density_of_valence_states_at_300_K_per_cm3": 2.6e+21, "valence_top_at": "zone-boundary point k = (0.5, 0, 0)", "distance_to_the_next_valence_band_of_its_spin_eV": 0.0, "distance_to_the_valence_top_of_the_other_spin_eV": "over 3"}, "structure": {"cell": {"a": 5.729, "b": 5.479, "c": 10.597, "beta": 118.27}, "sites": [["Ca", "4e", 0.3161, 0.0499, 0.8042], ["Cr", "2a", 0, 0, 0], ["F", "4e", 0.0176, 0.1601, 0.1749], ["F", "4e", 0.3259, 0.1602, 0.018], ["F", "4e", 0.3351, 0.7289, 0.1622]], "relaxed_in": "r²SCAN+U (U = 1 eV on Cr)", "starting_structure": "a calculated one from the Alexandria database"}, "ground_state": {"method": "r²SCAN+U", "program": "dft", "energy_above_hull_meV_per_atom": 113, "magnetic_order": "ferromagnetic", "kind_of_order_is_decided_in_this_method": false}, "notes_on_the_results": {"notes": ["The conduction band comes within 0.02 eV of its bottom at the zone-boundary point k = (0.5, 0, 0) too.", "Electrons, whose edge lies at a point near k = (0.5, 0.3, 0): 27.5 mₑ at 4° from a, 85 at 4° from the normal to the ab plane and 99 along b, with a harmonic mean of 52. Their band comes within 0.02 eV of that edge at the zone-boundary point k = (0.5, 0, 0), where the gap counts as direct. Their density-of-states mass, that of one band with both spins which would hold as many carriers as all their valleys do, is 16.5 mₑ. At the edge's own wavevector, the next band of its spin lies 0.04 eV higher. Among the states within 0.1 eV of the edge, that vertical distance falls to zero. The other spin's edge lies about 0.34 eV higher.", "Holes, whose edge lies at the zone-boundary point k = (0.5, 0, 0): 71 mₑ at 27° from the normal to the bc plane, 130 along b and 140 at 6° from [10−1], with a harmonic mean of 100. Their density-of-states mass, that of one band with both spins which would hold as many carriers as all their valleys do, is 21.9 mₑ. At the edge's own wavevector, the next band of its spin lies 0.06 eV lower. Among the states within 0.1 eV of the edge, that vertical distance falls to zero. The other spin's edge lies about 4.77 eV lower.", "HSE06 puts the conduction bottom at Γ, so the electrons' masses may differ from these.", "HSE06 puts the valence top at Γ, so the holes' masses may differ from these.", "The remaining notes are on the crystal's structure and ground state.", "The magnetic order is undecided, since the lowest states are too close to rank with confidence."], "on_the_method": {"known_error": "We have no test on magnets or on bands as narrow as its electrons' and holes', whose masses depend strongly on the functional and the U, and whose real carriers often hop as small polarons."}}, "run_times": {"this_property": ["r²SCAN+U single point with band energies, 5 runs (18 atoms, 144 k-points, spin-polarised): from 21 s (bands at 1 k-point) to 91 s (bands at 320 k-points) on 16 vCPUs (Intel Xeon), summing to 4.4 min.", "BoltzTraP2, band interpolation and Boltzmann transport (18 atoms, 6 bands, 103 irreducible k-points): 3 s on 4 vCPUs (AMD EPYC).", "Together these used 70 vCPU-minutes."]}}